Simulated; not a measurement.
{"formula": "La5MgCu4", "space_group": "P4/mmm", "property": "optical response and colour of a metal", "method": {"name": "r²SCAN", "program": "dft", "known_error": "In our tests on 21 metals, its reflectance near 633 nm missed the measured one by 4 percentage points in the median, but by 19 to 28 in copper, TiN and AuAl₂, and in an earlier test by 38 in VN."}, "notes": ["The spectrum is that of independent particles, without local fields or spin–orbit coupling. The free electrons' damping isn't calculated, but taken as 0.1 eV. The transitions between bands are smeared by 0.1 eV, and their lifetimes, which would smooth peaks and dips, are left out.", "A reflectance is a flat surface's at normal incidence, and the colour is that of its mirror reflection in daylight. They and ε are means over polarisations. The film is free-standing and has that mean ε, and the sunlight is AM1.5G. The sphere is far smaller than the wavelength, and a value for a range is a mean over photon energy. The dip is the lowest clear local minimum from 390 to 750 nm, and its place is only rough.", "r²SCAN puts the filled d bands of Cu too high, so any transitions from them begin too low, in a true metal by some tenths of an eV. r²SCAN misplaces the f levels of La, so the transitions from or to them are unreliable.", "The lowest plasmon is taken as the first energy at which ε₁ rises through zero with an ε₂ under 2, or under 5 if that zero is sharp. The strongest peak of energy loss can lie far higher. Over 8 eV ε₁ often grazes zero, so the plasmon can be many eV wide, and another zero could have counted. Its energy hasn't been tested against measurement."], "structure": {"cell": {"a": 3.668, "c": 19.105}, "sites": [["La", "1a", 0, 0, 0], ["La", "2g", 0, 0, 0.1905], ["La", "2g", 0, 0, 0.3761], ["Mg", "1d", 0.5, 0.5, 0.5], ["Cu", "2h", 0.5, 0.5, 0.0943], ["Cu", "2h", 0.5, 0.5, 0.2872]], "relaxed_in": "r²SCAN", "starting_structure": "a calculated one from the Alexandria database"}, "values": {"unscreened_plasma_energy_of_free_electrons_eV": 4.31, "least_unscreened_plasma_energy_over_polarisations_eV": 3.71, "polarisation_of_plasmon_and_onset": "across c", "lowest_plasmon_eV": 10.88, "interband_onset_eV": null, "reflectance_percent": {"450 nm": 56, "550 nm": 52, "633 nm": 56, "650 nm": 56}, "permittivity_at_633_nm": {"ε1": -4.2, "ε2": 16}, "dip_in_reflectance": {"wavelength_nm": 560, "reflectance_percent": 51}, "interband_ε2": {"0.5 eV": 50, "0.75 eV": 31, "1 eV": 23, "1.25 eV": 21, "1.5 eV": 19, "2 eV": 15, "3 eV": 8.2, "5 eV": 6.6}, "plasmonic_quality_−ε1/ε2_at_633_nm": 0.27, "colour_CIELAB": {"L*": 78, "a*": 0, "b*": -2, "C*": 2}, "sunlight_absorbed_by_an_opaque_piece_percent": 40, "daylight_through_a_10_nm_film_percent": 28, "width_of_hyperbolic_range_eV": 0.0, "absorption_of_a_small_sphere_in_water_um2_per_um3": {"400 to 700 nm": 22, "700 to 1350 nm": 6.8}, "mean_interband_ε2_from_800_to_2500_nm": 26}, "ground_state": {"method": "r²SCAN", "program": "dft", "energy_above_hull_meV_per_atom": 48, "magnetic_order": "none"}, "notes_on_the_results": {"notes": ["The free electrons' plasma energy is 4.31 eV (4.6 across c and 3.7 along c). The plasmon is given for light polarised across c, where the crystal conducts best. That polarisation's ε₁ first rises through zero at 4.16 eV, but with an ε₂ of 7.4 that is too damped to count as a plasmon. The lowest zero that is sharp, or has little loss, is the plasmon at 10.88 eV.", "For light polarised across c, the ε₂ of the transitions between bands is already over 1 at 0.3 eV, the lowest energy that is looked at, so no onset is given. A clear window, in which it stays under 1 just above the plasmon, is looked for only where the plasmon lies under 5 eV.", "The absorption of a small sphere of it in water has no strong, clear peak between 0.5 and 5 eV, but rises to 80 μm² per μm³ by 5 eV. The sphere's plasmon needs ε₁ near −3.5 and a small ε₂."]}, "run_times": {"this_property": ["r²SCAN single point with independent-particle optics (10 atoms, 288 k-points, 205 bands, k·p interpolation between the k-points): 2.8 min on 4 vCPUs (Intel Xeon)."]}}